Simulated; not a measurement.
{"property": "migration barrier of a dopant or an impurity", "host": "TiO2", "host_structure": "rutile", "guest": "Cu", "defect": "interstitial Cu", "charge": 2, "unpaired_electrons": 1, "choice_of_charge": "A rough first look in r²SCAN tried the charges +2, +1 and 0, and set aside 0, for which it had no lowest form that held its carriers. This one was taken as the lowest of the rest over part of the gap. It needn't be the stable one at a given Fermi level.", "definition": "The highest point of the lowest path that was found on which the guest can travel without end in at least one direction, counted from the defect's lowest form (a form is a relaxed local minimum), at a fixed charge and spin. As for diffusion in equilibrium, the path needn't pass through that form, though a guest that starts there has to get out of it first. The guest may take a host atom's site while that atom stays beside it (within 3.3 Å for the lowest form, unless the path has a lower one, and about 4.5 Å on the way, or 0.3 Å more in the larger cell). It leaves out the energy to form the defect, and any trapping at others.", "method": "Plane-wave PAW DFT in our DFT code, on the host's r²SCAN lattice, with the supercell fixed and all atoms free. Forms were relaxed from many starts and joined by climbing-image elastic bands, in r²SCAN at 420 eV, in 72 sites with one mean-value k-point. The search then went on from its low forms and hops in 270 sites with one mean-value k-point. In all it took 52 relaxations and 26 bands in r²SCAN. r²SCAN's barrier is from single points on the deciding structures, at 520 eV with 2×2×2 k-points. HSE06's adds to each of those the change from r²SCAN to HSE06 in the 72-site cell, where both relaxed the forms and the bands. HSE06 had no search of its own. The number of unpaired electrons was held, and a path on which it changes could be lower. A charged cell has a uniform background, and no correction, which would nearly cancel in a barrier. There is no zero-point, thermal, spin–orbit or added dispersion term.", "known_errors": "Against measured barriers of interstitials, r²SCAN missed 13 in covalent semiconductors, mostly silicon, by 0.11 eV on average (at worst 0.75 too low); 5 of H, Li and He in TiO₂, SnO₂ and In₂O₃ by 0.42 eV on average (at worst 1.15 too low); and 10 loosely measured ones, most in nitrides, by 0.43 eV on average (at worst 1.15 too low). HSE06 did about as well. None was of a halogen or in HfO₂, ZrO₂ or Al₂O₃, and a measured barrier can include trapping or be along a harder direction. The search can miss a lower form or path. A second one, with other random starts and twice the effort, moved 3 of 97 barriers by over 0.1 eV. VASP, on the same structures, came within 0.02 eV of 18 r²SCAN barriers of closed-shell defects in hosts with a gap, on average, and 0.11 at worst.", "migration_barrier_eV": {"r2SCAN": 0.3, "HSE06": 0.3}, "r2SCAN_barrier_is_for_travel": "along [0 0 1]", "directions": {"about": "These are r²SCAN's as relaxed, and those by extent count from form A. Directions and planes are in the conventional cell, and stand for their equivalents, which together may span more dimensions than one path does. All but the lowest had a lighter search, and so are upper bounds.", "r2SCAN_barriers_by_extent_of_travel_eV": {"along [0 0 1]": 0.31, "in all three dimensions": 1.34}}, "path": {"about": "Structures and energies here are r²SCAN's as relaxed, before the final single points, and energies count from form A. A letter stands for all of a form's copies by symmetry, and a hop may be taken either way. Up to five of the lowest forms are listed, with those on the path. Other atoms than those named may lie well off their sites.", "forms": {"A": {"r2SCAN_energy_eV": 0.0, "is": "Cu between the sites. Nearest to the guest are 2 O at 1.83 Å and 4 O at 2.14 to 2.15 Å."}, "B": {"r2SCAN_energy_eV": 0.73, "is": "Cu 0.9 Å from a site of Ti, with a displaced Ti atom 2.8 Å from it. Nearest to the guest are 3 O at 1.82 to 1.93 Å."}}, "hops": [{"hop": 1, "between": ["A", "A"], "largest_moves": "Cu by 1.5 Å", "r2SCAN_energies_along_it_eV": [0.0, 0.12, 0.31, 0.12, 0.0], "is_the_highest": true}], "a_sequence_of_hops_that_repeats": [1], "at_the_highest_saddle": "Nearest to the guest are 4 O at 1.88 Å."}, "r2SCAN_as_relaxed_by_sites_in_the_supercell_eV": {"72": 0.36, "270": 0.31, "72, for the larger cell's form and saddle": 0.36}, "structures": {"about": "The cells are the host's r²SCAN ones. The atoms are those within 4.5 Å of the guest, in Å from it, as r²SCAN relaxed them. The saddle needn't lie beside the lowest form.", "space_group": "P4_2/mnm (136)", "conventional_cell_ang": [[4.597, 0.0, 0.0], [0.0, 4.597, 0.0], [0.0, 0.0, 2.953]], "supercell_ang": [[13.791, 0.0, 0.0], [0.0, 13.791, 0.0], [0.0, 0.0, 14.767]], "lowest_form": ["Cu 0.00 0.00 0.00", "O 1.01 1.53 0.01", "O -1.01 -1.53 0.01", "O -1.37 0.85 -1.40", "O 1.37 -0.85 -1.40", "O 1.38 -0.85 1.42", "O -1.38 0.85 1.42", "Ti 2.62 0.03 0.01", "Ti -2.62 -0.03 0.01", "Ti 0.02 2.47 -1.50", "Ti -0.02 -2.47 -1.50", "Ti -0.02 -2.47 1.51", "Ti 0.02 2.47 1.51", "O -0.91 3.21 0.01", "O 0.91 -3.21 0.01", "O 0.89 1.41 -2.93", "O -0.89 -1.41 -2.93", "O 0.89 1.41 2.94", "O -0.89 -1.41 2.94", "Ti -2.19 0.02 -2.91", "Ti 2.19 -0.02 -2.91", "Ti -2.19 0.03 2.93", "Ti 2.19 -0.03 2.94", "O 3.24 0.89 -1.51", "O -3.25 -0.89 -1.51", "O 3.25 0.89 1.53", "O -3.25 -0.89 1.53", "O 3.75 -1.41 0.01", "O -3.76 1.41 0.01", "O 1.39 3.74 -1.47", "O -1.39 -3.74 -1.47", "O 1.39 3.74 1.49", "O -1.39 -3.74 1.49", "O -0.91 3.20 -2.96", "O 0.91 -3.20 -2.96", "O 0.91 -3.20 2.97", "O -0.91 3.20 2.97"], "highest_saddle": ["Cu 0.00 0.00 0.00", "O -0.95 1.48 -0.68", "O 0.95 -1.48 -0.68", "O 1.48 0.95 0.68", "O -1.48 -0.95 0.68", "Ti -2.57 0.00 -0.75", "Ti 2.57 0.00 -0.76", "Ti 0.00 -2.57 0.76", "Ti 0.00 2.57 0.76", "O 1.40 0.88 -2.17", "O -1.40 -0.88 -2.17", "O -0.88 1.40 2.17", "O 0.88 -1.40 2.17", "Ti -0.02 2.33 -2.23", "Ti 0.02 -2.33 -2.23", "Ti -2.33 -0.02 2.23", "Ti 2.34 0.02 2.23", "O 0.90 3.23 -0.76", "O 3.23 -0.90 0.76", "O -0.90 -3.23 -0.76", "O -3.24 0.90 0.76", "O -0.89 1.39 -3.68", "O 0.89 -1.39 -3.68", "O 1.39 0.89 3.68", "O -1.39 -0.89 3.68", "O 3.23 -0.90 -2.26", "O -3.23 0.90 -2.26", "O 0.90 3.22 2.26", "O -0.90 -3.23 2.26", "O 3.77 1.40 -0.75", "O -3.77 -1.40 -0.75", "O -1.40 3.77 0.75", "O 1.40 -3.77 0.75", "Ti 2.22 0.04 -3.66", "Ti -2.22 -0.04 -3.66", "Ti -0.04 2.21 3.66", "Ti 0.04 -2.21 3.66"]}, "warnings_in_any_run_including_those_set_aside": {"cutoff_below_recommended": "The cutoff of 420 eV is below the recommended 500 eV.", "lost_moment": "An atom or the cell lost its initial magnetic moment.", "changed_spin": "The magnetic moment of an atom or the cell changed by 0.3 Bohr magnetons between two SCF runs.", "changed_orbitals": "An atom's p, d or f electrons moved to other orbitals or atoms between two SCF runs.", "neb_end_point": "The last end point has a residual force of 0.0599 eV/Å, so the barrier from this end point is underestimated.", "neb_electronic_states": "The barrier may be based on energies from two different electronic states."}, "run_times": ["a first look at one charge, with several r²SCAN relaxations side by side, in our DFT code (73 atoms): 247 s on 16 vCPUs (AMD EPYC).", "a stretch of the search, which is many r²SCAN relaxations and elastic bands, in our DFT code (73 atoms): 4,369 s on 16 vCPUs (AMD EPYC).", "r²SCAN single point, in our DFT code, 2 runs (73 atoms): 13 to 17 s each on 16 vCPUs (AMD EPYC).", "a stretch of the search, which is many r²SCAN relaxations and elastic bands, in our DFT code, 2 runs (271 atoms): 4,481 to 6,167 s each on 32 vCPUs (AMD EPYC).", "r²SCAN single point, at the higher cutoff and on the finer mesh, in our DFT code, 2 runs (271 atoms): 912 to 1,074 s each on 16 vCPUs (AMD EPYC).", "relaxations in r²SCAN and then in HSE06, in our DFT code (73 atoms): 170 s on 16 vCPUs (AMD EPYC).", "elastic bands in r²SCAN and then in HSE06, with their ends' relaxations, in our DFT code (73 atoms): 771 s on 16 vCPUs (AMD EPYC).", "HSE06 single point, in our DFT code (73 atoms): 82 s on 16 vCPUs (AMD EPYC)."]}